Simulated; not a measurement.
{"formula": "BaAg2SiSe4", "space_group": "I222", "property": "electric field gradients and quadrupole couplings", "method": {"name": "r²SCAN+rVV10", "program": "dft", "known_error": "In our tests on 74 crystals, 83 quadrupole couplings of various elements lay typically 10% from the measured ones, and within 25% four times in five, though small ones can be far off."}, "notes": ["The gradients are for atoms at rest. Vzz is the tensor's principal value of largest size. A coupling is the size of eQVzz/h, for the isotope's tabulated quadrupole moment Q (Stone, IAEA, INDC(NDS)-0833, 2021).", "The remaining notes are on the crystal's structure and ground state.", "r²SCAN+rVV10 puts Cu's and Ag's filled d levels too high, so such a compound's gap is typically 0.6 to 1.1 eV too narrow, and can close."], "values": {"sites": {"Ag": {"Vzz_1e21_V_per_m2": -12.2, "asymmetry": 0.56}, "Ba": {"Vzz_1e21_V_per_m2": -3.33, "asymmetry": 0.3, "Vzz_axis": "along c", "isotope": "137Ba", "quadrupole_coupling_size_MHz": 19.0, "highest_NQR_line_MHz": 9.65}, "Si": {"Vzz_1e21_V_per_m2": 0.63, "asymmetry": 0.0}, "Se": {"Vzz_1e21_V_per_m2": 23.1, "asymmetry": 0.79}}}, "structure": {"cell": {"a": 7.004, "b": 7.204, "c": 8.172}, "sites": [["Ag", "4i", 0, 0, 0.3116], ["Ba", "2b", 0.5, 0, 0], ["Si", "2d", 0, 0.5, 0], ["Se", "8k", 0.1869, 0.3115, 0.8436]], "relaxed_in": "r²SCAN+rVV10", "starting_structure": "a calculated one, made by putting other elements into a structure from the Materials Project or the Crystallography Open Database and relaxing it with the learned potential PET-OMat"}, "ground_state": {"method": "r²SCAN+rVV10", "program": "dft", "energy_above_hull_meV_per_atom": 0, "magnetic_order": "none"}, "run_times": {"this_property": ["r²SCAN+rVV10 single point with electric field gradients (8 atoms, 192 k-points): 20 s on 4 vCPUs (AMD EPYC)."]}}